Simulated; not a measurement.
{"series": "CH3CH(CH3)NCH2* → CH3CH(CH3)NCH* + H*, on the clean faces of conductors", "what_changes": "the face", "about": "These values are gathered from the members' own records, and the series may have further members that aren't given here. A pair of members is compared in the methods that have both. The methods disagree on it if two put it in opposite orders, each by more than any stated margin, and it's otherwise too close to tell if one is within that margin. Signs are counted likewise. A percentage is null where the mean size is within the margin. Agreement between methods doesn't show that they're right.", "quantities": [{"quantity": "the reaction's energy, in eV", "methods_and_checks": ["Plane-wave PAW DFT. rev-vdW-DF2 made the structures and vibrations, from starts that learned potentials proposed, and r²SCAN+rVV10, optB88-vdW and RPBE are single points on those structures. optB88-vdW is close kin to rev-vdW-DF2, so their agreement shows little, and RPBE has no dispersion, so it binds large fragments too weakly. A star marks what is adsorbed. Each fragment is alone in its cell on a clean face, where a film that grows is crowded and rough. Energies are electronic, with no zero-point energy unless they say so. Against 9 binding energies of H, O and small molecules on Ru, Rh and Ir, derived from measurements, the mean absolute error was 0.33 eV (29% of the mean size) in rev-vdW-DF2, 0.49 (43%) in r²SCAN+rVV10, 0.33 (29%) in optB88-vdW and 0.29 (25%) in RPBE. In rev-vdW-DF2, all of them were too strong. RPBE's error is mostly that of NH₃ and two alkanes, which it binds too weakly or not at all. In rev-vdW-DF2, 7 differences between them of over 0.2 eV (0.61 on average) were 25% off, and 100% had the right sign. So rev-vdW-DF2 missed our pass mark (0.2 eV and 25%, with differences under 50% off and 85% right in sign). Trends between faces are barely tested. No measured case had a halogen, a precursor or a large ligand, or was on Mo or a compound."], "members": [{"member": "CoAl(110)", "rev-vdW-DF2": -0.55, "r²SCAN+rVV10": -0.55, "optB88-vdW": -0.55, "RPBE": -0.55}, {"member": "CoSi₂(111)", "rev-vdW-DF2": -0.19, "r²SCAN+rVV10": -0.32, "optB88-vdW": -0.14, "RPBE": -0.38}, {"member": "Ni(111)", "rev-vdW-DF2": -0.47, "r²SCAN+rVV10": -0.5, "optB88-vdW": -0.4, "RPBE": -0.42}, {"member": "NiAl(100)", "rev-vdW-DF2": -0.33, "r²SCAN+rVV10": -0.31, "optB88-vdW": -0.39, "RPBE": -0.26}, {"member": "NiAl(110)", "rev-vdW-DF2": -0.15, "r²SCAN+rVV10": -0.37, "optB88-vdW": -0.02, "RPBE": -0.08}, {"member": "NiSi(010)", "rev-vdW-DF2": 0.22, "r²SCAN+rVV10": 0.19, "optB88-vdW": 0.19, "RPBE": 0.17}, {"member": "NiSi(111)", "rev-vdW-DF2": 0.11, "r²SCAN+rVV10": 0.03, "optB88-vdW": 0.08, "RPBE": 0.02}], "agreement": {"margin": 0.05, "all methods but RPBE": {"on_each_member's_sign": {"agree": 5, "disagree": 0, "too_close_to_tell": 2}, "on_each_pair's_order": {"agree": 16, "disagree": 1, "too_close_to_tell": 4}}, "all methods": {"on_each_member's_sign": {"agree": 5, "disagree": 0, "too_close_to_tell": 2}, "on_each_pair's_order": {"agree": 15, "disagree": 2, "too_close_to_tell": 4}}, "r²SCAN+rVV10 against rev-vdW-DF2": {"on_each_member's_sign": {"agree": 6, "disagree": 0, "too_close_to_tell": 1}, "on_each_pair's_order": {"agree": 17, "disagree": 1, "too_close_to_tell": 3}, "mean_difference": -0.0671, "mean_absolute_difference_as_percent_of_the_mean_size": 25.2, "mean_absolute_difference_in_changes_between_members_as_percent_of_their_mean_size": 28.2}, "optB88-vdW against rev-vdW-DF2": {"on_each_member's_sign": {"agree": 6, "disagree": 0, "too_close_to_tell": 1}, "on_each_pair's_order": {"agree": 19, "disagree": 0, "too_close_to_tell": 2}, "mean_difference": 0.0186, "mean_absolute_difference_as_percent_of_the_mean_size": 18.3, "mean_absolute_difference_in_changes_between_members_as_percent_of_their_mean_size": 23.3}, "RPBE against rev-vdW-DF2": {"on_each_member's_sign": {"agree": 6, "disagree": 0, "too_close_to_tell": 1}, "on_each_pair's_order": {"agree": 18, "disagree": 1, "too_close_to_tell": 2}, "mean_difference": -0.02, "mean_absolute_difference_as_percent_of_the_mean_size": 25.7, "mean_absolute_difference_in_changes_between_members_as_percent_of_their_mean_size": 32.9}}}, {"quantity": "the barrier, as the rise from the reactants to the highest of them, the top and the products, in eV", "methods_and_checks": ["Plane-wave PAW DFT. rev-vdW-DF2 made the structures and vibrations, from starts that learned potentials proposed, and r²SCAN+rVV10, optB88-vdW and RPBE are single points on those structures. optB88-vdW is close kin to rev-vdW-DF2, so their agreement shows little, and RPBE has no dispersion, so it binds large fragments too weakly. A star marks what is adsorbed. Each fragment is alone in its cell on a clean face, where a film that grows is crowded and rough. Energies are electronic, with no zero-point energy unless they say so. Against 15 barriers of small molecules on Ru, Rh, Ir and NiAl, derived from measurements (three are those of functionals that match molecular beams, one of them RPBE), the mean absolute error was 0.41 eV (46% of the mean size) in rev-vdW-DF2, 0.50 (55%) in r²SCAN+rVV10, 0.35 (39%) in optB88-vdW and 0.16 (18%) in RPBE. On average rev-vdW-DF2 put the 7 from the gas 0.56 eV (77%) too low, the 5 splittings on the surface 0.29 eV (31%) too low and the 3 recombinations 0.28 eV (22%) too high. In rev-vdW-DF2, 29 differences between them of over 0.2 eV (0.87 on average) were 58% off, and 86% had the right sign. So rev-vdW-DF2 missed our pass mark (0.2 eV and 25%, with differences under 50% off and 85% right in sign). RPBE met it. Trends between faces are barely tested. No measured case had a halogen, a precursor or a large ligand, or was on Mo or a silicide."], "members": [{"member": "CoAl(110)", "rev-vdW-DF2": 0.04, "r²SCAN+rVV10": 0.04, "optB88-vdW": 0.06, "RPBE": 0.05}, {"member": "CoSi₂(111)", "rev-vdW-DF2": 0.65, "r²SCAN+rVV10": 0.62, "optB88-vdW": 0.7, "RPBE": 0.53}, {"member": "Ni(111)", "rev-vdW-DF2": 0.23, "r²SCAN+rVV10": 0.16, "optB88-vdW": 0.32, "RPBE": 0.27}, {"member": "NiAl(100)", "rev-vdW-DF2": 0.65, "r²SCAN+rVV10": 0.69, "optB88-vdW": 0.66, "RPBE": 0.62}, {"member": "NiAl(110)", "rev-vdW-DF2": 0.39, "r²SCAN+rVV10": 0.24, "optB88-vdW": 0.52, "RPBE": 0.5}, {"member": "NiSi(010)", "rev-vdW-DF2": 1.04, "r²SCAN+rVV10": 1.17, "optB88-vdW": 1.06, "RPBE": 1.08}, {"member": "NiSi(111)", "rev-vdW-DF2": 0.8, "r²SCAN+rVV10": 0.82, "optB88-vdW": 0.81, "RPBE": 0.65}], "agreement": {"margin": 0.05, "all methods but RPBE": {"on_each_member's_sign": {"agree": 6, "disagree": 0, "too_close_to_tell": 1}, "on_each_pair's_order": {"agree": 20, "disagree": 0, "too_close_to_tell": 1}}, "all methods": {"on_each_member's_sign": {"agree": 6, "disagree": 0, "too_close_to_tell": 1}, "on_each_pair's_order": {"agree": 18, "disagree": 0, "too_close_to_tell": 3}}, "r²SCAN+rVV10 against rev-vdW-DF2": {"on_each_member's_sign": {"agree": 6, "disagree": 0, "too_close_to_tell": 1}, "on_each_pair's_order": {"agree": 20, "disagree": 0, "too_close_to_tell": 1}, "mean_difference": -0.00857, "mean_absolute_difference_as_percent_of_the_mean_size": 11.6, "mean_absolute_difference_in_changes_between_members_as_percent_of_their_mean_size": 25.2}, "optB88-vdW against rev-vdW-DF2": {"on_each_member's_sign": {"agree": 6, "disagree": 0, "too_close_to_tell": 1}, "on_each_pair's_order": {"agree": 20, "disagree": 0, "too_close_to_tell": 1}, "mean_difference": 0.0471, "mean_absolute_difference_as_percent_of_the_mean_size": 8.7, "mean_absolute_difference_in_changes_between_members_as_percent_of_their_mean_size": 12.5}, "RPBE against rev-vdW-DF2": {"on_each_member's_sign": {"agree": 6, "disagree": 0, "too_close_to_tell": 1}, "on_each_pair's_order": {"agree": 18, "disagree": 0, "too_close_to_tell": 3}, "mean_difference": -0.0143, "mean_absolute_difference_as_percent_of_the_mean_size": 13.2, "mean_absolute_difference_in_changes_between_members_as_percent_of_their_mean_size": 26.6}}}]}